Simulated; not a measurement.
{"formula": "Sc4C2BiSb", "space_group": "P-6m2", "property": "optical response and colour of a metal", "method": {"name": "r²SCAN", "program": "dft", "known_error": "In our tests on 21 metals, its reflectance near 633 nm missed the measured one by 4 percentage points in the median, but by 19 to 28 in copper, TiN and AuAl₂, and in an earlier test by 38 in VN."}, "notes": ["The spectrum is that of independent particles, without local fields or spin–orbit coupling. The free electrons' damping isn't calculated, but taken as 0.1 eV. The transitions between bands are smeared by 0.1 eV, and their lifetimes, which would smooth peaks and dips, are left out.", "A reflectance is a flat surface's at normal incidence, and the colour is that of its mirror reflection in daylight. They and ε are means over polarisations. The film is free-standing and has that mean ε, and the sunlight is AM1.5G. The sphere is far smaller than the wavelength, and a value for a range is a mean over photon energy.", "The lowest plasmon is taken as the first energy at which ε₁ rises through zero with an ε₂ under 2, or under 5 if that zero is sharp. The strongest peak of energy loss can lie far higher. Over 8 eV ε₁ often grazes zero, so the plasmon can be many eV wide, and another zero could have counted. Its energy hasn't been tested against measurement."], "values": {"unscreened_plasma_energy_of_free_electrons_eV": 4.39, "least_unscreened_plasma_energy_over_polarisations_eV": 1.02, "polarisation_of_plasmon_and_onset": "across c", "lowest_plasmon_eV": 14.38, "interband_onset_eV": null, "reflectance_percent": {"450 nm": 48, "550 nm": 51, "633 nm": 49, "650 nm": 49}, "permittivity_at_633_nm": {"ε1": 3.7, "ε2": 13}, "interband_ε2": {"0.5 eV": 28, "0.75 eV": 46, "1 eV": 22, "1.25 eV": 27, "1.5 eV": 12, "2 eV": 14, "3 eV": 9.6, "5 eV": 8.8}, "colour_CIELAB": {"L*": 76, "a*": -1, "b*": 3, "C*": 3}, "sunlight_absorbed_by_an_opaque_piece_percent": 45, "daylight_through_a_10_nm_film_percent": 31, "width_of_hyperbolic_range_eV": 0.2, "absorption_of_a_small_sphere_in_water_um2_per_um3": {"400 to 700 nm": 18, "700 to 1350 nm": 4.6}, "mean_interband_ε2_from_800_to_2500_nm": 27}, "structure": {"cell": {"a": 3.437, "c": 14.392}, "sites": [["Sc", "2g", 0, 0, 0.338], ["Sc", "2h", "1/3", "2/3", 0.173], ["C", "2i", "2/3", "1/3", 0.2537], ["Bi", "1a", 0, 0, 0], ["Sb", "1d", "1/3", "2/3", 0.5]], "relaxed_in": "r²SCAN", "starting_structure": "a calculated one from the Open Quantum Materials Database"}, "ground_state": {"method": "r²SCAN", "program": "dft", "energy_above_hull_meV_per_atom": 2, "magnetic_order": "none"}, "notes_on_the_results": {"notes": ["The free electrons' plasma energy is 4.39 eV (5.3 across c and 1.0 along c). The plasmon is given for light polarised across c, where the crystal conducts best. That polarisation's ε₁ first rises through zero at 3.47 eV, but with an ε₂ of 7.2 that is too damped to count as a plasmon. The lowest zero that is sharp, or has little loss, is the plasmon at 14.38 eV.", "Up to 8 eV, the mean ε₂ of the transitions between bands has local peaks of 46 at 0.8 eV, 15 at 2.1 eV, 13 at 4.4 eV and 7.0 at 7.0 eV. For light polarised across c, the ε₂ of the transitions between bands is already over 1 at 0.3 eV, the lowest energy that is looked at, so no onset is given. A clear window, in which it stays under 1 just above the plasmon, is looked for only where the plasmon lies under 5 eV.", "At 633 nm, by axis, ε is −2.8 + 14i across c and 17 + 11i along c. Depending on the polarisation, it reflects 53% across c and 42% along c, a contrast of 10 points by the unrounded values.", "The absorption of a small sphere of it in water has no strong, clear peak between 0.5 and 5 eV, but rises to 59 μm² per μm³ by 5 eV. The sphere's plasmon needs ε₁ near −3.5 and a small ε₂.", "From 1.37 eV to 1.57 eV the crystal is hyperbolic: ε₁ is negative for one polarisation and positive for another, and in both larger in size than ε₂. The loss matters least at 1.44 eV, where ε is −21 + 19i across c and 13 + 6.5i along c. Its lower end is set by the negative ε₁, and just beyond it ε is −25 + 26i across c. Its upper end is set by the negative ε₁, and just beyond it ε is −14 + 14i across c."]}, "run_times": {"this_property": ["r²SCAN single point with independent-particle optics (8 atoms, 507 k-points, 64 empty bands): 45 min on 4 vCPUs (AMD EPYC)."]}}